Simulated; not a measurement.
{"formula": "LaF3", "space_group": "Pmmn", "property": "large polarons", "method": {"name": "r²SCAN, by Fröhlich's model and Feynman's solution of it, from the band masses, the Born charges and the vibrations at Γ", "program": "dft", "known_error": "In our tests on six simple semiconductors and halides, the electrons' coupling lay within 20% of the value that follows from measurements in five (listed by Devreese, arXiv:cond-mat/0004497) and was half of it in CuCl (whose measured phonon we took from memory), and holes, edges of d or f bands and compounds of Pb, Bi or Po weren't tested."}, "notes": ["Masses are in electron masses, at the polar phonons' energy from each band edge, and α is the Fröhlich coupling. The model leaves out short-range forces, which can trap a carrier whatever its α.", "The remaining notes are on the crystal's structure and ground state.", "The gap of a halide in r²SCAN is typically 25 to 35% too narrow, by our tests."], "caution": "The crystal's structure or ground state is in some doubt; see the notes after the results.", "values": {"electron_frohlich_coupling": 11.3, "electron_polaron_binding_meV": null, "electron_polaron_mass_m_e": null, "hole_frohlich_coupling": 10.1, "hole_polaron_binding_meV": null, "hole_polaron_mass_m_e": null, "mean_longitudinal_polar_phonon_meV": 50}, "structure": {"origin_choice": 2, "cell": {"a": 4.149, "b": 5.262, "c": 4.642}, "sites": [["La", "2a", 0.25, 0.25, 0.224], ["F", "2b", 0.25, 0.75, 0.116], ["F", "4e", 0.25, 0.0031, 0.6715]], "relaxed_in": "r²SCAN", "starting_structure": "a calculated one from the Materials Project"}, "ground_state": {"method": "r²SCAN", "program": "dft", "energy_above_hull_meV_per_atom": 95, "magnetic_order": "none"}, "notes_on_the_results": {"notes": ["ε∞ is 2.98 and ε₀ is 20.9, and 1/ε∞ − 1/ε₀, as a mean over directions, is 0.288. The longitudinal polar modes that screen most lie between 46 and 58 meV.", "Electrons, at Γ: the conductivity mass is 6.4, and α uses ⟨√m⟩² = 5.6. Summed over the polar modes, α is 11.28, and with a mean phonon of 50 meV the length √(ħ/2mω) is 3.7 Å. The polaron is bound by 824 meV, and its mass is 1400. The polaron's binding and mass count as no value, since so strongly coupled a carrier may well trap itself and hop, which a large polaron's model doesn't describe.", "Holes, at Γ: the conductivity mass is 3.8, and α uses ⟨√m⟩² = 4.5. Summed over the polar modes, α is 10.07, and with a mean phonon of 51 meV the length √(ħ/2mω) is 4.1 Å. The polaron is bound by 689 meV, and its mass is 690. With the band's anisotropy, the coupling adds to the polaron's mass, to first order, as α = 13.60 would in a round band. By direction and band, the masses run from about 0.80 to 9.2 or more, so one mass stands for them only roughly. The polaron's binding and mass count as no value, since so strongly coupled a carrier may well trap itself and hop, which a large polaron's model doesn't describe.", "Each band within 0.12 eV of an edge is calculated out to 0.4 Å⁻¹ from it, and interpolated smoothly between the calculated directions. The conductivity mass is from the carriers' mean squared speed in those bands, by Boltzmann's weights. Their kT is set to two fifths of the phonons' energy, so that a parabolic band's current would be carried at that energy.", "For the coupling and the range of masses, a band is taken as a parabola in each direction, which understates α and the polaron's mass where it flattens further out. Where it doesn't reach the phonons' energy, the parabola is fitted where it comes nearest to that, and is rough. In the coupling, a split-off band counts by its Boltzmann factor at 300 K, or is left out if it's over 0.04 eV away and flat in some direction. A polaron's mass is the conductivity mass times the factor that Feynman's whole solution gives for the ellipsoid that best fits its band.", "The remaining notes are on the crystal's structure and ground state.", "The crystal lies 95 meV per atom above another structure of this formula, a measured one (COD 9017319) in space group P-3c1."]}, "run_times": {"this_property": ["r²SCAN DFPT Γ-point phonons, permittivity and Born charges with their ground state (8 atoms, 96 k-points, further k-points of its own for the field's response): 9 s on 16 vCPUs (AMD EPYC).", "r²SCAN single point with band energies (8 atoms, 96 k-points, bands at 56 k-points): 9 s on 4 vCPUs (Intel Xeon).", "Together these used 3.0 vCPU-minutes."]}}